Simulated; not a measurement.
{"material": "amorphous SiO₂", "defect": "Se in place of O", "method": "These results are calculated by density functional theory, in the hybrid HSE06 unless a key names another functional. The film is modelled by 6 periodic cells, with no surface, which were chosen from 12 for a low energy, a wide gap and few dangling bonds. First the learned potential PET-MAD-S 1.6 quenched them from the melt at about 80 K/ps, with springs to keep hot anions from pairing. r²SCAN then aged each by keeping whichever of over 100 local disturbances lowered it, and r²SCAN+rVV10 relaxed it to zero stress. Plain r²SCAN then relaxed its atoms once more. Each site is a random O atom of a cell. The film only relaxes about the defect, and isn't melted or annealed with it, so an impurity that was there during growth may be bonded otherwise. Our plane-wave PAW DFT code relaxed each charge at fixed volume and spin, first in r²SCAN (500 eV) from distorted starts and from the neighbouring charges' structures, and then in HSE06 (450 eV) from the best of those, at the k-point (¼, ¼, ¼), with Γ too for the band edges. Spin–orbit coupling and zero-point motion are left out. Charged cells have Kumagai and Oba's correction, and vertical levels that of Gake et al., both in our own code, with the film's dielectric constants from perturbation theory in r²SCAN, at Γ in one to three of its cells.", "known_error": "In our tests, mostly on vacancies, H and main-group guests in oxides and nitrides, a site's thermodynamic level in HSE06 moved by 0.05 eV in VASP at the same structures (root mean square), by 0.2 in a cell four times as large, and by 0.2 with 60% more starts, which moved a mean of six sites by 0.1. Most hardly moved, and a few by 1 eV or more. Those starts moved HSE06's vertical levels by 0.4 eV, and formation energies in both HSE06 and r²SCAN by 0.2, apart from two sites in Si₃N₄. Where we compared them, HSE06's gaps of such cells lay from about 1.5 eV under measured ones (SiO₂ and AlN) to about 1 over (Nb₂O₅), so whether a level near an edge is in a real film's gap isn't settled.", "check_against_measurements": "In HSE06, eleven vertical levels in amorphous oxides were 0.9 eV from measured absorption, photoemission and detrapping energies (root mean square), which misses our bar of 0.6, though an absorption also has the attraction that these leave out. The error in a change was 1.2 eV, against 2.1 for predicting none. HSE06's thermodynamic levels in two silicate glasses failed against redox potentials in melts: under 80% of pairs were in order, and changes were worse than predicting none. A melt compensates each charge and these cells don't, and the errors follow the defect's charge, by about 1 eV for each unit.", "warnings": ["Some of these results are doubtful; see the notes after them."], "definitions": "A level is the Fermi level at which two relaxed charges are equal in energy, whatever barrier lies between them. A vertical level keeps the atoms of its first charge, and has no attraction between electron and hole. Each method's edges are its own highest filled and lowest empty levels of the same cell with nothing added. They can be tail states, and they and the film's own traps can lie on the miscoordinated atoms that a fast quench leaves. U is the level at which a charge gains an electron less that at which it loses one. It is given only at sites where every carrier is on or beside the defect, so its mean needn't be the difference of the mean levels. A carrier counts as spread if under about half of it lies in a sphere of 15 atoms' volume. So small a cell can't hold a shallow, hydrogen-like state. A state with no unpaired electron is spin-restricted. Each method has its own state of each charge, which is the lowest that it found, except that one with a spread carrier has to be 0.7 eV lower to count, and one with a carrier trapped elsewhere 0.5 eV. Charges that weren't tried can be lower, as the film itself can trap further carriers. A bond is any contact within 0.45 Å of the covalent radii's sum that no third atom bridges at over 80°. Formation energies have the Fermi level at the method's own valence edge, and exchange atoms with trigonal Se and O₂ molecules. They leave out what the glass itself gained, where undoing the defect shows a gain. An atom's spin or share is that in its Voronoi cell.", "charges_tried": ["+2", "+1", "0", "−1"], "site": "4 of 6", "place_angstrom": [6.85, 1.59, 12.06], "bonds_of_the_O_that_was_there_in_r2scan": "Si at 1.61, Si at 1.61 Å", "the_host_cells_atoms_by_number_of_bonds_in_r2scan": {"O": {"2": 72}, "Si": {"4": 36}}, "structure_before_relaxing_made_from_the_r2scan_host": {"lattice_angstrom": [[11.41, 0.223, 0.147], [0.223, 12.046, -0.093], [0.147, -0.094, 12.041]], "positions_angstrom": {"O1": [6.45, 6.72, 9.76], "O2": [2.23, 5.91, 9.3], "O3": [4.02, 2.93, 5.45], "O4": [10.4, 8.56, 7.47], "O5": [5.74, 7.65, 3.22], "O6": [7.11, 5.96, 4.76], "O7": [0.32, 7.21, 5.34], "O8": [8.82, 6.35, 10.98], "O9": [1.37, 2.46, 5.57], "O10": [2.19, 7.84, 0.59], "O11": [10.82, 7.59, 9.81], "O12": [8.54, 3.82, 3.38], "O13": [9.56, 9.75, 0.67], "O14": [0.62, 6.13, 2.06], "O15": [2.11, 3.49, 10.1], "O16": [2.99, 0.72, 0.73], "O17": [9.32, 1.79, 11.4], "O18": [7.53, 3.39, 10.34], "O19": [2.1, 5.39, -0.1], "O20": [8.38, 8.29, 9.2], "O21": [4.98, 0.57, 4.84], "O22": [0.73, 9.84, 1.33], "O23": [10.17, 10.09, 9.67], "O24": [11.16, 5.97, 7.54], "O25": [3.62, 11.52, 2.97], "O26": [10.0, 3.88, 6.52], "O27": [7.49, 8.54, 4.92], "O28": [10.43, 8.42, 2.69], "O29": [8.2, 3.86, 0.78], "O30": [3.13, 5.92, 2.19], "O31": [2.86, -0.24, 10.22], "O32": [2.95, 11.1, 7.57], "O33": [11.42, 5.29, 10.76], "O34": [10.65, 7.32, 0.34], "O35": [8.27, 2.16, 5.46], "O36": [7.47, 8.48, 11.68], "O37": [3.11, 10.21, 0.08], "O38": [9.35, 5.94, 2.15], "O39": [8.44, 2.44, 8.03], "O40": [0.8, 11.22, 8.96], "O41": [5.89, 10.27, 3.75], "O42": [2.76, 7.3, 4.4], "O43": [5.35, 11.64, 11.32], "O44": [9.19, 6.81, 5.99], "O45": [11.1, 11.71, 11.49], "O46": [2.26, 4.69, 4.49], "O47": [6.73, 4.58, 8.16], "O48": [2.59, 4.38, 7.09], "O49": [1.54, 11.88, 5.49], "O50": [7.61, 9.15, 2.22], "O51": [5.39, 0.44, 1.81], "O52": [3.8, 2.08, 2.99], "O53": [6.28, 2.6, 3.87], "O54": [11.81, 1.99, 10.95], "O55": [10.29, 11.2, 2.79], "O56": [11.46, 3.49, 8.66], "O57": [3.84, 10.42, 5.31], "O58": [6.74, 5.4, 2.25], "O59": [1.11, 9.35, 10.81], "O60": [11.14, 1.33, 4.03], "O61": [2.44, 7.03, 6.97], "O62": [10.72, 1.42, 1.46], "O63": [1.68, 9.3, 5.96], "O64": [4.7, 5.42, 4.09], "O65": [1.8, 1.4, 8.53], "O66": [9.22, 4.8, 8.84], "O67": [4.54, 5.96, 8.07], "O68": [8.6, 1.27, 3.06], "O69": [7.46, 11.13, 0.4], "O70": [6.77, 7.05, 7.12], "O71": [10.57, 1.37, 6.57], "Si72": [7.89, 2.45, 3.93], "Si73": [8.23, 4.77, 2.11], "Si74": [3.82, 0.72, 2.11], "Si75": [6.12, 0.23, 0.39], "Si76": [1.97, 6.35, 1.17], "Si77": [8.0, 2.65, 11.69], "Si78": [2.95, 5.78, 7.85], "Si79": [3.76, 11.54, 11.54], "Si80": [0.41, 1.15, 5.37], "Si81": [2.25, 11.88, 8.77], "Si82": [7.95, 3.77, 8.85], "Si83": [1.83, 7.72, 5.65], "Si84": [2.46, 10.69, 6.08], "Si85": [10.61, 7.2, 6.61], "Si86": [1.05, 2.46, 9.49], "Si87": [10.56, 6.99, 1.92], "Si88": [4.66, 11.19, 4.19], "Si89": [10.52, 4.55, 7.9], "Si90": [2.54, 3.59, 5.66], "Si91": [7.95, 9.63, 0.71], "Si92": [9.93, 8.66, 9.0], "Si93": [10.43, 6.55, 10.97], "Si94": [10.15, 0.79, 2.86], "Si95": [11.5, 10.68, 10.33], "Si96": [10.6, 9.87, 1.92], "Si97": [6.05, 6.09, 3.54], "Si98": [10.74, 1.23, 11.89], "Si99": [1.75, 9.32, 0.18], "Si100": [3.17, 5.84, 3.8], "Si101": [6.7, 8.92, 3.54], "Si102": [7.73, 7.46, 10.43], "Si103": [1.66, 4.98, 10.49], "Si104": [4.8, 2.09, 4.31], "Si105": [9.32, 2.41, 6.65], "Si106": [7.63, 7.13, 5.74], "Si107": [6.13, 6.09, 8.27], "Se108": [6.85, 1.59, 12.06]}}, "gap_in_hse06_ev": 7.47, "gap_in_r2scan_ev": 6.37, "levels": [{"charges": "+2/+1", "above_valence_edge_in_hse06_ev": 0.34, "below_conduction_edge_in_hse06_ev": 7.14, "above_valence_edge_in_r2scan_ev": -0.61}, {"charges": "+1/0", "above_valence_edge_in_hse06_ev": 1.76, "below_conduction_edge_in_hse06_ev": 5.71, "above_valence_edge_in_r2scan_ev": 0.93}, {"charges": "0/−1", "above_valence_edge_in_hse06_ev": 6.98, "below_conduction_edge_in_hse06_ev": 0.5, "above_valence_edge_in_r2scan_ev": 5.99}], "vertical_levels": [{"from_charge": "+2", "to_charge": "+1", "above_valence_edge_in_hse06_ev": 3.26, "below_conduction_edge_in_hse06_ev": 4.22}, {"from_charge": "+1", "to_charge": "0", "above_valence_edge_in_hse06_ev": 2.93, "below_conduction_edge_in_hse06_ev": 4.54}, {"from_charge": "0", "to_charge": "+1", "above_valence_edge_in_hse06_ev": 0.64, "below_conduction_edge_in_hse06_ev": 6.83}, {"from_charge": "−1", "to_charge": "0", "above_valence_edge_in_hse06_ev": 4.7, "below_conduction_edge_in_hse06_ev": 2.77}], "u_by_charge_in_hse06_ev": {"+1": 1.42, "0": 5.21}, "states_in_hse06": [{"charge": "+2", "unpaired_electrons": 0, "carriers": "on or beside the defect", "lowest_of_the_charges_tried_at_fermi_levels": "below 0.34 eV", "formation_energy_in_r2scan_ev": 4.08, "correction_included_in_hse06_ev": 1.94, "bonds_of_the_added_Se": "O at 2.00, Si at 2.33, Si at 2.34 Å", "new_bonds_between_anions": ["O51–Se108 at 2.00 Å"], "other_minima": [{"uncorrected_energy_over_this_in_hse06_ev": 1.2, "unpaired_electrons": 2, "carriers": "some trapped elsewhere in the film"}], "unpaired_electrons_tried_in_either_method": [0, 2], "starts": {"HSE06": 2, "r²SCAN": 16}, "largest_force_ev_per_angstrom": 0.01, "relaxed_positions_of_atoms_that_moved_over_0.15_angstrom": {"O16": [3.14, 0.7, 0.49], "O17": [9.26, 1.77, 11.63], "O25": [4.3, 11.48, 2.52], "O27": [7.63, 8.45, 4.98], "O28": [10.57, 8.48, 2.77], "O29": [8.49, 4.18, 0.83], "O31": [3.03, -0.34, 10.03], "O32": [3.0, 11.19, 7.34], "O38": [9.38, 6.11, 2.46], "O40": [0.92, 11.12, 8.91], "O41": [6.09, 10.28, 4.01], "O43": [5.36, 11.17, 11.26], "O44": [9.22, 6.65, 6.03], "O49": [1.42, 11.89, 5.38], "O51": [5.6, 1.01, 1.23], "O52": [3.87, 2.07, 2.85], "O57": [3.65, 10.54, 4.89], "O60": [11.07, 1.47, 4.04], "Si73": [8.31, 4.92, 2.3], "Si74": [3.97, 0.83, 1.86], "Si75": [6.16, -0.06, 0.06], "Si77": [8.3, 2.99, 11.8], "Si79": [3.73, 11.38, 11.4], "Si81": [2.31, 11.84, 8.63], "Si84": [2.41, 10.74, 5.89], "Si88": [4.82, 11.21, 4.07], "Si101": [6.81, 8.89, 3.66], "Se108": [6.12, 2.15, 11.75]}}, {"charge": "+1", "unpaired_electrons": 1, "carriers": "on or beside the defect", "lowest_of_the_charges_tried_at_fermi_levels": "above 0.34 eV and below 1.76 eV", "formation_energy_in_r2scan_ev": 3.48, "correction_included_in_hse06_ev": 0.56, "bonds_of_the_added_Se": "Si at 2.31, Si at 2.36 Å", "atoms_with_most_spin": [{"atom": "Se108", "spin": 0.84}], "unpaired_electrons_tried_in_either_method": [1], "starts": {"HSE06": 1, "r²SCAN": 12}, "largest_force_ev_per_angstrom": 0.025, "relaxed_positions_of_atoms_that_moved_over_0.15_angstrom": {"O15": [1.99, 3.4, 10.18], "O17": [9.06, 1.62, 11.74], "O18": [7.86, 3.53, 10.33], "O29": [8.5, 4.09, 0.81], "O31": [2.66, -0.16, 10.3], "O38": [9.34, 6.07, 2.38], "O43": [5.21, 11.4, 11.23], "O51": [5.36, 0.23, 1.77], "O54": [11.44, 2.1, 10.88], "O57": [3.92, 10.48, 5.45], "O65": [1.59, 1.39, 8.56], "O66": [9.19, 4.97, 8.61], "O69": [7.45, 11.11, 0.24], "Si73": [8.31, 4.86, 2.24], "Si75": [5.95, -0.03, 0.3], "Si77": [8.18, 2.94, 11.76], "Si79": [3.61, 11.45, 11.54], "Si82": [8.02, 3.87, 8.76], "Si86": [0.87, 2.49, 9.49], "Si89": [10.53, 4.64, 7.76], "Se108": [5.99, 2.21, 11.98]}}, {"charge": "0", "unpaired_electrons": 0, "lowest_of_the_charges_tried_at_fermi_levels": "above 1.76 eV and below 6.98 eV", "formation_energy_in_r2scan_ev": 4.41, "bonds_of_the_added_Se": "Si at 2.23, Si at 2.26 Å", "unpaired_electrons_tried_in_either_method": [0], "starts": {"HSE06": 1, "r²SCAN": 9}, "largest_force_ev_per_angstrom": 0.013, "relaxed_positions_of_atoms_that_moved_over_0.15_angstrom": {"O7": [0.35, 7.42, 5.29], "O10": [2.05, 7.74, 0.52], "O15": [1.95, 3.39, 10.17], "O17": [9.01, 1.52, 11.77], "O18": [8.25, 3.63, 10.33], "O24": [11.27, 6.04, 7.34], "O26": [10.13, 3.87, 6.34], "O29": [8.35, 3.93, 0.82], "O31": [2.66, -0.15, 10.32], "O32": [3.0, 11.25, 7.65], "O37": [2.95, 10.1, 0.05], "O39": [8.56, 2.56, 7.98], "O40": [0.78, 11.05, 8.9], "O43": [5.18, 11.28, 11.28], "O47": [6.69, 4.54, 8.34], "O51": [5.39, 0.21, 1.75], "O54": [11.36, 2.13, 10.89], "O56": [11.38, 3.64, 8.62], "O57": [3.93, 10.47, 5.44], "O59": [0.95, 9.26, 10.81], "O63": [1.82, 9.32, 6.12], "O65": [1.51, 1.38, 8.59], "O66": [9.2, 5.07, 8.45], "O69": [7.43, 11.14, 0.21], "Si75": [5.95, 0.06, 0.24], "Si77": [8.07, 2.81, 11.69], "Si79": [3.6, 11.42, 11.56], "Si82": [8.11, 3.91, 8.78], "Si86": [0.8, 2.5, 9.5], "Si89": [10.56, 4.66, 7.69], "Si98": [10.58, 1.18, 11.93], "Si99": [1.61, 9.23, 0.17], "Se108": [5.98, 2.08, 11.48]}}, {"charge": "−1", "unpaired_electrons": 1, "carriers": "on or beside the defect", "lowest_of_the_charges_tried_at_fermi_levels": "above 6.98 eV", "formation_energy_in_r2scan_ev": 10.4, "correction_included_in_hse06_ev": 0.27, "bonds_of_the_added_Se": "Si at 2.17, Si at 2.71 Å", "atoms_with_most_spin": [{"atom": "Si75", "spin": 0.54, "from_the_added_atom_angstrom": 2.7, "bonds": "O at 1.66, O at 1.67, O at 1.67, Se at 2.71 Å"}, {"atom": "Se108", "spin": 0.24}], "unpaired_electrons_tried_in_either_method": [1], "starts": {"HSE06": 1, "r²SCAN": 14}, "largest_force_ev_per_angstrom": 0.023, "relaxed_positions_of_atoms_that_moved_over_0.15_angstrom": {"O2": [2.31, 5.73, 9.33], "O4": [10.2, 8.54, 7.46], "O7": [0.34, 7.44, 5.35], "O8": [8.84, 6.2, 10.85], "O10": [2.0, 7.82, 0.46], "O15": [1.91, 3.35, 10.26], "O17": [8.87, 1.62, 11.91], "O18": [8.27, 3.51, 10.3], "O20": [8.25, 8.26, 9.31], "O23": [10.0, 10.08, 9.62], "O24": [11.24, 6.04, 7.37], "O26": [10.16, 3.85, 6.34], "O29": [8.47, 4.14, 0.76], "O30": [3.08, 6.11, 2.22], "O31": [2.51, -0.11, 10.34], "O32": [2.93, 11.28, 7.65], "O34": [10.46, 7.36, 0.36], "O36": [7.5, 8.14, 11.86], "O37": [2.98, 10.15, -0.02], "O38": [9.34, 6.08, 2.38], "O39": [8.58, 2.49, 7.94], "O40": [0.67, 11.13, 8.86], "O43": [5.15, 11.54, 11.14], "O44": [9.23, 6.77, 5.85], "O45": [10.89, 11.76, 11.36], "O47": [6.66, 4.42, 8.32], "O50": [7.63, 9.04, 2.34], "O51": [5.41, 0.26, 1.65], "O54": [11.24, 2.14, 10.87], "O56": [11.37, 3.69, 8.66], "O57": [3.96, 10.53, 5.45], "O59": [0.91, 9.37, 10.77], "O63": [1.85, 9.33, 6.13], "O65": [1.45, 1.42, 8.57], "O66": [9.13, 5.02, 8.4], "O69": [7.1, 10.75, 0.28], "O70": [6.89, 6.87, 7.2], "Si75": [6.07, 0.13, 0.12], "Si77": [7.92, 2.95, 11.78], "Si79": [3.61, 11.52, 11.52], "Si81": [2.05, 11.94, 8.81], "Si82": [8.09, 3.81, 8.77], "Si86": [0.74, 2.51, 9.53], "Si89": [10.53, 4.65, 7.7], "Si91": [7.85, 9.47, 0.78], "Si92": [9.78, 8.62, 9.02], "Si95": [11.33, 10.69, 10.26], "Si98": [10.42, 1.23, 11.93], "Si99": [1.61, 9.33, 0.1], "Si102": [7.69, 7.3, 10.5], "Se108": [5.77, 2.71, 11.96]}}], "notes_on_the_results": {"warnings": ["HSE06 often shares a hole between two O in silica, as at five of our six sites of Al there, where spin resonance finds it on one."]}}